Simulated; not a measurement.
{"formula": "RbBiTeSe", "space_group": "R3m", "property": "refractive index and optical absorption", "method": {"name": "r²SCAN with spin–orbit coupling, by independent particles, with the shift that would give HSE06's gap without the coupling, and without excitons, local fields or phonons", "program": "dft", "known_error": "In our tests it missed 15 measured gaps of compounds of Tl, Pb or Bi by 0.4 eV on average, mostly too low, and eight refractive indices were 4% too high."}, "notes": ["Each transition is smeared by 0.1 eV, which limits how well an onset is placed.", "The remaining notes are on the crystal's structure and ground state.", "Without spin–orbit coupling, the gap in r²SCAN+rVV10 of a compound of Pb, Bi or Po can be far wider than the real one, as it is in PbTe and Bi₂Te₃.", "With spin–orbit coupling a gap in r²SCAN+rVV10 is usually too narrow, so it needn't be nearer the real one than the gap without."], "caution": "Some of these results are doubtful; see the notes after them.", "structure": {"cell": {"a": 4.39, "c": 25.114}, "sites": [["Rb", "3a", 0, 0, 0], ["Bi", "3a", 0, 0, 0.157], ["Te", "3a", 0, 0, 0.5628], ["Se", "3a", 0, 0, 0.7597]], "relaxed_in": "r²SCAN+rVV10", "starting_structure": "a calculated one from the Alexandria database"}, "values": {"refractive_index_at_long_wavelengths": 3.38, "electronic_permittivity": 11.4, "refractive_index_at_589_nm": 3.77, "refractive_index_at_589_nm_by_polarisation": {"across c": 3.87, "along c": 3.65}, "birefringence_at_long_wavelengths": 0.525, "birefringence_at_589_nm": 0.214, "abbe_number": null, "onset_of_direct_absorption_at_1_per_μm_eV": 1.2, "onset_above_band_gap_eV": 0.12, "onset_of_direct_absorption_at_10_per_μm_eV": 1.5, "direct_absorption_at_589_nm_per_μm": 24, "efficiency_of_an_ideal_solar_cell_0.5_μm_thick_by_direct_absorption_percent": 28.6}, "ground_state": {"method": "r²SCAN+rVV10", "program": "dft", "energy_above_hull_meV_per_atom": 23, "magnetic_order": "none"}, "notes_on_the_results": {"notes": ["Every transition is moved up by 0.23 eV, which without the coupling would make the least direct gap 1.98 eV, as in HSE06. The coupling narrows r²SCAN's least direct gap by 0.78 eV, to 0.98 eV, which the shift makes 1.20 eV. It narrows r²SCAN's band gap by 0.60 eV, and the same change turns the 1.69 eV in HSE06 into 1.08 eV.", "Some polarisation reaches 1 per μm at 1.20 eV, and at 1.51 eV all of them do, a spread of 0.31 eV. By axis, it is first reached at 1.20 eV across c and 1.51 eV along c.", "Up to 8 eV, the mean ε₂, smoothed by 0.1 eV, has peaks of 17 at 2.9 eV and 13 at 4.1 eV.", "Light of 589 nm lies above the direct gap, so the index there is the real part of a complex one, which we haven't tested and which can change fast with the wavelength. The mean index rises by 0.0503 from 656 to 486 nm, for an Abbe number of 55.1, which doesn't count, since the crystal absorbs at or near those wavelengths.", "Sunlight (AM1.5G) offers 44.5 mA/cm² above the band gap of 1.08 eV, of which a film 500 nm thick on a mirror, with no reflection at its front, absorbs 39.3 by direct transitions. With only the radiative loss of a perfect absorber with that gap, a film's efficiency would be 28.6%.", "Without the coupling, by the same functional and shift, absorption would reach 1 per μm at 1.98 eV, which is 0.29 eV above its band gap of 1.69 eV; the spread between polarisations would be 0.15 eV; at 589 nm the absorption would be 4.4 per μm and the index 4.13; a film's efficiency would be 18.6%."]}, "run_times": {"this_property": ["r²SCAN single point, 2 runs (4 atoms): 6 s (81 k-points) and 10 s (338 k-points) on 4 vCPUs (Intel Xeon).", "r²SCAN single point with band energies, 2 runs (4 atoms, 81 k-points): 8 s (bands at 19 k-points) and 12 s (bands at 51 k-points) on 4 vCPUs (Intel Xeon).", "HSE06 single point with band energies (4 atoms, 108 k-points, bands at 6 k-points): 19 s on 16 vCPUs (Intel Xeon).", "r²SCAN+SOC single point with band energies (4 atoms, 81 k-points, with a search for the band edges over many further k-points): 7 s on 16 vCPUs (Intel Xeon).", "r²SCAN+SOC single point with independent-particle optics (4 atoms, 256 k-points, 16,384-point k-mesh for the optics, 106 bands): 6.0 min on 16 vCPUs (Intel Xeon).", "r²SCAN single point with independent-particle optics (4 atoms, 256 k-points, 16,384-point k-mesh for the optics, 53 bands): 70 s on 16 vCPUs (Intel Xeon).", "r²SCAN single point with independent-particle optics (4 atoms, 196 k-points, 53 bands, k·p interpolation between the k-points): 38 s on 4 vCPUs (Intel Xeon).", "Together these used 2.1 vCPU-hours."]}}